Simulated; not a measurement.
{"stack_from_the_bottom_up": "Ru(0001) | about 12 C atoms per nm² | Ru(0001)", "subject": "The electrical resistance and the adhesion of a join that holds foreign atoms, such as an etch, a precursor or the air leaves, as at the floor of a via in a chip's wiring.", "series": ["Conductors on both sides of about 12 C atoms per nm² (what changes is the conductor)", "C between two crystals of Ru(0001) (what changes is its amount)", "About 12 foreign atoms per nm² between two crystals of Ru(0001) (what changes is their element)"], "method": {"structure": "Plane-wave PAW r²SCAN in our DFT code, at 0 K, with a smooth cutoff centred on 450 eV and no spin–orbit coupling. The slab has 97 atoms and 57 Å², with vacuum beyond it and a dipole correction. Its crystals share one plane lattice, at which each bulk was relaxed along the normal. Each lead's outer planes keep that bulk's spacing, and the upper ones move as one block. The rest was relaxed with 12 k-points in the plane and 0.2 eV of Gaussian smearing, without spin.", "search": "The learned potentials PET-MAD-XS and PET-MAD proposed forms, in 765 relaxations and short anneals. Those varied each crystal's translation and twin, the foreign atoms' places, and the number of each lead's atoms at its face (by whole formula units), which come from or go to its bulk. 4 of 4 independent searches ended within 0.01 J/m² of PET-MAD's lowest. r²SCAN relaxed 13 forms, and the lowest that kept both leads' crystals whole is given. The faces, their orientation and the repeat were chosen, and the foreign atoms were kept at the join and from forming a gas's molecules, so their loss wasn't tried.", "resistance": "Landauer transmission at zero bias between two semi-infinite perfect crystals, from plane-wave PAW DFT in our DFT code, in r²SCAN, PBEsol and LAK (the meta-GGA of Lebeda, Aschebrock and Kümmel), all on one structure. The junction's potential comes from a slab of 196 atoms, with about 15 Å or more of each crystal, k-points that span 38 Å or more, a Gaussian smearing of 0.1 eV and no search for lower electronic states. Each crystal's potential comes from a bulk run of its own. The plane waves fade out smoothly around 450 eV in r²SCAN, 390 eV in PBEsol and 570 eV in LAK. The conductance per area, G, is averaged over the electrons' energies at 300 K, with the atoms at rest, and is summed over 100 inequivalent k-points in r²SCAN, on a fixed mesh of 14×14. With G₁ and G₂ the perfect crystals' ballistic conductances, the specific resistance is 1/G − (1/G₁ + 1/G₂)/2, a formula that takes the arriving electrons' directions to be randomised. 1 fΩ m² is 10⁻¹⁵ Ω m².", "adhesion": "The work of separation is the least that was found for a cut at the join, with the foreign atoms free to take any place on either face, so a fast crack may need more. The leads' atoms only relax after each such move, though that can rebuild a face. None comes from or goes to the bulk on parting, so the faces keep any vacancies of the join. The potentials relaxed 704 partings, and r²SCAN their best 6. Those came from two independent searches, whose works differed by 0.16 J/m² (3.5%). They tried other places for the foreign atoms only in cuts that ran among them or within about a plane of the nearest, though then from any depth, and only relaxed the other cuts. Each half keeps the stack's plane lattice, and was shaken and relaxed by r²SCAN, with no other search for reconstructions. The energies are single points with 28 k-points and 0.15 eV of smearing, extrapolated to none, each with a search for lower electronic states, which tries other magnetic orders in r²SCAN only. PBEsol and RPBE use r²SCAN's structures, scaled evenly to their own mean volume of the two leads."}, "checks_and_errors": {"resistance": "This method missed its lab check. On sharp joins of 27 pairs of elemental metals, the main method differed from the resistances measured in cold, mostly sputtered multilayers by a factor of 1.8 on average, with 16 too high, and several off by over threefold. A magnet counted by a quarter of the sum of its two spins' resistances. Without the 4 pairs that mix most in those samples the mean factor was 1.6. Where two pairs' measurements differ by over 75%, it ordered them rightly 83% of the time. Through a layer of h-BN it was many orders of magnitude under the one measurement, whose transferred sheet may not have been in clean contact. We found no usable measurement for a conducting liner, a residue or a compound's join. As a second code, SIESTA with TBtrans repeated 88 of our smaller junctions in PBEsol, on the same structures and by the same formula. Of those, 53 had a liner or residue, and 81 were drawn at random. It gave no result on 2 more. It hadn't finished 2 more. Our DFT code's whole resistance differed from SIESTA's by a median 1.9%, and by at most 17%.", "adhesion": "Works of adhesion missed our lab check, on 12 similar pairs, nearly all with Cu. Clean cells at 0 K differed from the measurements, most of which were made hot, by 99% of their size on average (10 too high).", "our_tests_of_these_stacks": "In 12 stacks, longer leads with refined k-points moved the resistance by under 4%, but by 9% through graphene. In eight, denser k-points moved the work by under 1%. The structure is far less sure. Nearly tied forms have differed twofold in resistance. In ten such joins a repeat of 1.6 to 2 times the area, with nearly the same amount, changed the resistance by a median 11% and by up to 33%. It changed the work by a median 11% and by up to 43%, except that the weakest join's doubled. Those changes include any misses of the searches. In 12 drawn at random, a search of twice the effort from another seed ended over 0.01 J/m² lower twice and higher twice, by up to 0.09 J/m² (about 4% of a typical work). ", "limits": "A join with foreign atoms is in the lowest form that was found with the conductors' faces free to rearrange, and not as a process would leave it. Leads of one conductor are aligned or twinned, so their clean join has no ordinary grain boundary and little or no resistance, whereas two conductors' has its own. The repeat is too small for wide islands. Semilocal functionals can make an oxide or a halide conduct too well."}, "layers_in_r²SCAN": {"lower Ru": {"crystal": "hcp", "surface_cells": 9, "principal_strains_in_the_plane_percent": [0.0, 0.0], "strain_along_the_normal_percent": 0.0}, "C": {"atoms": {"C": 7}, "atoms_per_nm2": 12.3, "range_of_their_heights_A": 0.0}, "upper Ru": {"crystal": "hcp", "surface_cells": 9, "principal_strains_in_the_plane_percent": [0.0, 0.0], "strain_along_the_normal_percent": 0.0, "least_angle_between_its_closest_rows_and_those_of_the_crystal_below_deg": 0}, "the_conductor's_atoms_at_the_join_beyond_two_perfect_faces": 0}, "resistance": {"by_method": {"r²SCAN": {"specific_resistance_fOhm_m2": 0.554, "conductance_per_fOhm_m2": 0.8746, "perfect_crystal's_ballistic_conductance_per_fOhm_m2": 1.7, "percent_of_channels_reflected": 48.5, "change_in_the_resistance_on_every_other_k_point_percent": 4.2}, "PBEsol": {"specific_resistance_fOhm_m2": 0.538, "conductance_per_fOhm_m2": 0.8853, "perfect_crystal's_ballistic_conductance_per_fOhm_m2": 1.69, "percent_of_channels_reflected": 47.6, "change_in_the_resistance_on_every_other_k_point_percent": 4.9}, "LAK": {"specific_resistance_fOhm_m2": 0.577, "conductance_per_fOhm_m2": 0.8602, "perfect_crystal's_ballistic_conductance_per_fOhm_m2": 1.71, "percent_of_channels_reflected": 49.6, "change_in_the_resistance_on_every_other_k_point_percent": 2.7}}, "range_across_methods_as_percent_of_their_mean": 7.0, "what_it_adds_to_a_via_of_10_by_10_nm_in_r²SCAN_ohm": 5.54}, "adhesion": {"the weakest cut": {"work_of_separation_J_m2": {"r²SCAN": 4.59, "PBEsol": 5.19, "RPBE": 3.73}, "C_atoms_on_each_half": {"lower": 3, "upper": 4}, "outer_layers_of_each_relaxed_half_ending_at_its_face": {"lower": "9 Ru / 9 Ru / 3 C", "upper": "9 Ru / 9 Ru / 4 C"}, "work_functions_of_the_parted_faces_in_r²SCAN_eV": {"lower half": 5.58, "upper half": 5.66}, "bonds_that_formed_on_parting": {"C-C": 1}}}, "other_low_forms": [{"r²SCAN_energy_over_the_given_form_J_m2": 0.049, "r²SCAN_specific_resistance_fOhm_m2": 0.565}, {"r²SCAN_energy_over_the_given_form_J_m2": 0.076, "r²SCAN_specific_resistance_fOhm_m2": 0.564}], "with_copper_for_comparison": {"Cu(111) | about 12 C atoms per nm² | Cu(111)": {"specific_resistance_fOhm_m2": {"r²SCAN": 0.828, "PBEsol": 0.806, "LAK": 0.855}, "work_of_separation_J_m2": {"r²SCAN": 2.26, "PBEsol": 2.6, "RPBE": 1.45}, "notes": ["On parting, 10 Cu of the leads moved by over 1 Å (up to 2.8), and the work includes whatever that rebuilding gains."]}}, "bonds_and_charges_in_r²SCAN": {"C": {"its_atoms": {"C": {"atoms": 7, "mean_bader_charge_e": -0.77}}, "their_neighbours": {"C-C": {"shortest_A": 2.6}, "C-Ru": {"shortest_A": 2.06, "within_2.65_A": {"for_each_atom": 6.0, "mean_A": 2.08}}}, "the_leads'_atoms_that_it_touches_beyond_that_range": {"Ru": {"atoms": 18, "mean_bader_charge_e": 0.3}}}, "the leads' deeper relaxed planes": {"lower Ru": {"Ru": {"atoms": 18, "mean_bader_charge_e": 0.0}}, "upper Ru": {"Ru": {"atoms": 18, "mean_bader_charge_e": 0.0}}}, "net_bader_charge_e_per_nm2": {"C": -9.5}}, "notes": ["From the bottom up, the repeat's layers of atoms around the C are 9 Ru / 9 Ru / 7 C / 9 Ru / 9 Ru, with 2.2, 1.4, 1.4 and 2.2 Å between their mean heights. The plane there that the fewest bonds between the leads' atoms cross has 30% as many as in the lower crystal, counting a bond as fading from 2.72 to 3.04 Å."], "structure": {"about": "The relaxed slab. Its first 18 atoms and its next 18 are perfect crystal, which the lower and the upper lead continue.", "cell_A": [[8.1127, 0.0, 0.0], [-4.0563, 7.0258, 0.0], [0.0, 0.0, 33.0]], "atoms_A": [["Ru", 0.0, 0.0, 8.631], ["Ru", -1.352, 2.342, 8.631], ["Ru", -2.704, 4.684, 8.631], ["Ru", 2.704, 0.0, 8.631], ["Ru", 1.352, 2.342, 8.631], ["Ru", 0.0, 4.684, 8.631], ["Ru", 5.408, 0.0, 8.631], ["Ru", 4.056, 2.342, 8.631], ["Ru", 2.704, 4.684, 8.631], ["Ru", -2.704, 6.245, 6.5], ["Ru", 0.0, 1.561, 6.5], ["Ru", -1.352, 3.903, 6.5], ["Ru", 0.0, 6.245, 6.5], ["Ru", 2.704, 1.561, 6.5], ["Ru", 1.352, 3.903, 6.5], ["Ru", 2.704, 6.245, 6.5], ["Ru", 5.408, 1.561, 6.5], ["Ru", 4.056, 3.903, 6.5], ["Ru", 2.704, 4.684, 24.196], ["Ru", 4.056, 2.342, 24.196], ["Ru", 5.408, 0.0, 24.196], ["Ru", 0.0, 4.684, 24.196], ["Ru", 1.352, 2.342, 24.196], ["Ru", 2.704, 0.0, 24.196], ["Ru", -2.705, 4.684, 24.196], ["Ru", -1.353, 2.342, 24.196], ["Ru", 0.0, 0.0, 24.196], ["Ru", 4.056, 3.903, 26.327], ["Ru", 5.408, 1.561, 26.327], ["Ru", 2.704, 6.245, 26.327], ["Ru", 1.352, 3.903, 26.327], ["Ru", 2.704, 1.561, 26.327], ["Ru", 0.0, 6.245, 26.327], ["Ru", -1.353, 3.903, 26.327], ["Ru", 0.0, 1.561, 26.327], ["Ru", -2.705, 6.245, 26.327], ["Ru", -2.731, 6.26, 15.036], ["Ru", 0.0, 1.531, 15.036], ["Ru", -1.366, 3.895, 15.051], ["Ru", 0.0, 6.26, 15.051], ["Ru", 2.717, 1.568, 15.033], ["Ru", 1.365, 3.895, 15.051], ["Ru", 2.731, 6.26, 15.036], ["Ru", 5.395, 1.568, 15.033], ["Ru", 4.056, 3.889, 15.032], ["Ru", 0.0, 0.001, 12.917], ["Ru", -1.35, 2.342, 12.875], ["Ru", -2.703, 4.686, 12.875], ["Ru", 2.703, -0.001, 12.875], ["Ru", 1.35, 2.342, 12.875], ["Ru", 0.0, 4.684, 12.905], ["Ru", 5.409, -0.001, 12.875], ["Ru", 4.056, 2.342, 12.912], ["Ru", 2.703, 4.686, 12.875], ["Ru", -2.705, 6.246, 10.737], ["Ru", 0.0, 1.56, 10.738], ["Ru", -1.353, 3.903, 10.747], ["Ru", 0.0, 6.246, 10.747], ["Ru", 2.703, 1.561, 10.751], ["Ru", 1.353, 3.903, 10.747], ["Ru", 2.705, 6.246, 10.737], ["Ru", 5.41, 1.561, 10.751], ["Ru", 4.056, 3.904, 10.752], ["Ru", 4.056, 3.889, 17.795], ["Ru", 5.395, 1.568, 17.795], ["Ru", 2.731, 6.26, 17.791], ["Ru", 1.365, 3.895, 17.777], ["Ru", 2.717, 1.568, 17.795], ["Ru", 0.0, 6.26, 17.777], ["Ru", -1.366, 3.895, 17.777], ["Ru", 0.0, 1.531, 17.791], ["Ru", -2.732, 6.26, 17.791], ["Ru", 2.702, 4.686, 19.952], ["Ru", 4.056, 2.342, 19.915], ["Ru", 5.409, -0.001, 19.952], ["Ru", 0.0, 4.684, 19.922], ["Ru", 1.35, 2.342, 19.952], ["Ru", 2.703, -0.001, 19.952], ["Ru", -2.703, 4.686, 19.952], ["Ru", -1.351, 2.342, 19.952], ["Ru", 0.0, 0.001, 19.911], ["Ru", 4.056, 3.904, 22.075], ["Ru", 5.409, 1.561, 22.076], ["Ru", 2.705, 6.246, 22.091], ["Ru", 1.352, 3.903, 22.08], ["Ru", 2.702, 1.561, 22.076], ["Ru", 0.0, 6.246, 22.08], ["Ru", -1.353, 3.903, 22.08], ["Ru", 0.0, 1.56, 22.09], ["Ru", -2.706, 6.246, 22.091], ["C", 5.357, 4.701, 16.414], ["C", 5.448, 0.035, 16.414], ["C", 6.749, 2.289, 16.414], ["C", 2.664, 0.035, 16.414], ["C", 2.755, 4.701, 16.414], ["C", 1.363, 2.289, 16.414], ["C", 0.0, 4.683, 16.414]]}, "run_times": ["r²SCAN relaxation of a bulk crystal, in our DFT code (2 atoms): 7 s on 8 vCPUs (AMD EPYC).", "r²SCAN relaxation of the bulk crystals on their common plane lattice, in our DFT code (2 atoms): 11 s on 8 vCPUs (AMD EPYC).", "search for the stack's forms with the learned potentials PET-MAD-XS and PET-MAD, 4 runs (97 atoms): 811 to 1,324 s each on 16 vCPUs (AMD EPYC).", "r²SCAN relaxation of the stack, in our DFT code, 13 runs (96 to 97 atoms): 12 to 24 s each on one H200.", "r²SCAN single point of a strained bulk crystal, in our DFT code (2 atoms): 19 s on 8 vCPUs (AMD EPYC).", "r²SCAN single point, in our DFT code, 5 runs (48 to 97 atoms): 24 to 45 s each on one H200.", "search for the weakest cut with the learned potentials PET-MAD-XS and PET-MAD, 2 runs (97 atoms): 202 to 273 s each on 16 vCPUs (AMD EPYC).", "r²SCAN relaxation of one of the parted halves, in our DFT code, 12 runs (47 to 50 atoms): 8 to 13 s each on one H200.", "PBEsol relaxation of a bulk crystal, in our DFT code (2 atoms): 10 s on 8 vCPUs (AMD EPYC).", "PBEsol single point, in our DFT code, 3 runs (48 to 97 atoms): 14 to 30 s each on one H200.", "RPBE relaxation of a bulk crystal, in our DFT code (2 atoms): 7 s on 8 vCPUs (AMD EPYC).", "RPBE single point, in our DFT code, 3 runs (48 to 97 atoms): 14 to 22 s each on one H200.", "r²SCAN transmission in our DFT code, 3 runs (196 atoms): 93 to 99 s each on one H200.", "PBEsol transmission in our DFT code (196 atoms): 101 s on one H200.", "LAK transmission in our DFT code (196 atoms): 118 s on one H200."]}